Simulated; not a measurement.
{"formula": "Zr10Al6O", "space_group": "P-31m", "property": "surface energy and work function", "of": {"face": "(1 0 -1 0)", "termination": "2 Al, with 2 Zr at 0.47 Å beneath it as cut"}, "method": {"name": "r²SCAN on a slab", "program": "dft", "known_error": "In our r²SCAN tests on four faces of Fe and Ni, work functions were 0.25 to 1.0 eV too low, and Fe's mean surface energy matched measurement; other magnets' are untested."}, "notes": ["The slab was started in the crystal's magnetic order, and no other was tried at the face.", "The surface stress is rough: in our test on one face of a metal, it went from 0.8 to 1.9 N/m with the mesh and the thickness.", "The slab is bare and stoichiometric. A learned potential (PET-OMat) chose its cut and starting positions, from which r²SCAN relaxed it. A reconstruction may have been missed, and no other thickness was tried."], "caution": "The crystal's structure or ground state is in some doubt; see the notes after the results.", "values": {"surface_energy_J_per_m2": 1.77, "work_function_eV": 4.4, "tensile_surface_stress_averaged_over_directions_N_per_m": 2.6, "outer_atoms_move_out_from_slab_middle_A": {"Al": -0.02}}, "structure": {"cell": {"a": 8.261, "c": 5.577}, "sites": [["Zr", "2c", "1/3", "2/3", 0], ["Zr", "2d", "1/3", "2/3", 0.5], ["Zr", "6k", 0.2329, 0, 0.2461], ["Al", "6k", 0.3987, 0, 0.746], ["O", "1a", 0, 0, 0]], "relaxed_in": "r²SCAN", "starting_structure": "a calculated one from the Materials Project", "slab": {"atoms": 68, "thickness_A": 14.3, "surface_cell": {"a": 8.26, "b": 11.15, "gamma": 90.0}}}, "ground_state": {"method": "r²SCAN", "program": "dft", "energy_above_hull_meV_per_atom": 42, "magnetic_order": "antiferromagnetic"}, "notes_on_the_results": {"notes": ["The cut breaks 26.0 Zr–Al (2.88 to 3.04 Å), 17.4 Zr–Zr (3.53 to 3.54 Å) and 8.7 Al–Al (3.21 to 3.29 Å) bonds per nm², for the two new faces together.", "The remaining notes are on the crystal's structure and ground state.", "Another structure of this formula, one from the Materials Project in space group P-3m1, lies 12 meV per atom below the crystal.", "DFT often gives a metal weak moments that the real one lacks, so this one's may not be real."]}, "run_times": {"this_property": ["The learned potential PET-OMat, first guess at the structure, which DFT may not use (34 atoms): 10 s on 4 vCPUs (AMD EPYC).", "The learned potential PET-OMat, screening and relaxations of candidate slabs, 5 runs: from 11 s (at most 96 atoms) to 3.5 min (at most 165 atoms, 5 faces) on 16 vCPUs, summing to 8.6 min.", "r²SCAN relaxation in a fixed cell, 5 runs (spin-polarised, cell with vacuum): from 67 s (34 atoms, 25 k-points, 5 steps) to 30 min (102 atoms, 10 k-points, 7 steps) on 16 vCPUs (Intel Xeon), summing to 82 min.", "r²SCAN single point, 7 runs (spin-polarised): from 1.9 min (34 atoms, 49 k-points, cell with vacuum) to 31 min (102 atoms, 21 k-points, cell with vacuum) on 16 vCPUs, summing to 79 min.", "r²SCAN single point (34 atoms, 350 k-points, spin-polarised): 12 s on one H100 GPU.", "r²SCAN single point (34 atoms, 294 k-points, spin-polarised): 5.4 min on 4 vCPUs (Intel Xeon 6975P-C).", "Together these used 46 vCPU-hours and 12 s of an H100.", "These runs were for 5 cuts of its faces together."]}}